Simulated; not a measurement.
{"formula": "Pr4(SeO3)2(SeO4)F6", "space_group": "C2/c", "property": "refractive index and optical absorption", "method": {"name": "r²SCAN by independent particles, moved to HSE06's gap, without excitons, local fields, phonons or spin–orbit coupling", "program": "our DFT code", "known_error": "We have no test with 4f electrons held in the core, and in our tests on 54 other crystals with direct gaps over 1.2 eV, it missed the refractive index measured below the gap by 3% on average."}, "notes": ["The 4f electrons of Pr are held in the core, so every transition from or to them is missing, and the real crystal can absorb light below these onsets.", "Coordinates of k are in the reciprocal axes of the conventional cell.", "The remaining notes are on the crystal's structure and ground state.", "Pr is calculated as trivalent, with its 4f electrons held in the core, so their moment and levels are left out. Its PAW file is pslibrary's, regenerated with an added f projector that was set by agreement with VASP.", "Pr's filled 4f level can really lie above the anions' bands, and narrow the gap greatly.", "The gap in r²SCAN is usually too narrow, unless a real 4f level lies inside it."], "structure": {"cell": {"a": 22.363, "b": 7.135, "c": 8.403, "beta": 99.64}, "sites": [["Pr", "8f", 0.1295, 0.0823, 0.0276], ["Pr", "8f", 0.2126, 0.4326, 0.6676], ["Se", "4e", 0, 0.8944, 0.25], ["Se", "8f", 0.0929, 0.4245, 0.3588], ["O", "8f", 0.0203, 0.224, 0.9176], ["O", "8f", 0.0607, 0.0241, 0.2412], ["O", "8f", 0.1182, 0.3582, 0.1893], ["O", "8f", 0.1263, 0.2684, 0.5024], ["O", "8f", 0.1445, 0.3945, 0.8961], ["F", "8f", 0.1789, 0.0321, 0.7961], ["F", "8f", 0.2242, 0.2403, 0.1294], ["F", "8f", 0.2445, 0.1048, 0.5812]], "relaxed_in": "r²SCAN", "starting_structure": "a measured one from the Crystallography Open Database"}, "values": {"refractive_index_at_long_wavelengths": 1.77, "electronic_permittivity": 3.13, "refractive_index_at_589_nm": 1.79, "refractive_index_at_589_nm_by_polarisation": {"at 7° from a": 1.74, "along b": 1.81, "nearly perpendicular to the ab plane": 1.83}, "birefringence_at_long_wavelengths": 0.078, "birefringence_at_589_nm": 0.084, "abbe_number": 51, "onset_of_direct_absorption_at_1_per_μm_eV": 6.04, "onset_above_band_gap_eV": 0.17, "onset_of_direct_absorption_at_10_per_μm_eV": 6.66, "direct_absorption_at_589_nm_per_μm": 0, "efficiency_of_an_ideal_solar_cell_0.5_μm_thick_by_direct_absorption_percent": 0.0}, "ground_state": {"method": "r²SCAN", "program": "our DFT code", "energy_above_hull_meV_per_atom": 0, "magnetic_order_without_4f_moments": "none"}, "notes_on_the_results": {"notes": ["Every transition is moved up by 1.08 eV, which makes the least direct gap 5.92 eV, as in HSE06. The band gap in HSE06 is 5.87 eV, and without phonons nothing is absorbed between the two.", "The transition across r²SCAN's least direct gap, at a point near k = (0, 0.44, 0), is weak: its Kane energy 2|p|²/m is 0.01 eV, as a mean over polarisations. The first transition at that point whose mean Kane energy is 1 eV or more lies 1.34 eV higher.", "Some polarisation reaches 1 per μm at 6.02 eV, and at 6.40 eV all of them do, a spread of 0.38 eV. The first polarisation lies along b and the last nearly perpendicular to the bc plane, 90° apart.", "Up to 13 eV, the mean ε₂, smoothed by 0.1 eV, has peaks of 2.4 at 7.3 eV, 3.8 at 8.9 eV and 4.6 at 11.8 eV.", "The onsets share the error of HSE06's gap. In our tests on crystals other than halides to which it gave 4 to 6 eV, HSE06 missed 14 measured band gaps by 0.4 eV on average, nearly always too narrow, and 28 edges of absorption by as much, either way."]}, "run_times": {"this_property": ["Our DFT code, HSE06 single point with band energies (46 atoms, 9 k-points, bands at 6 k-points): 12 min on 16 vCPUs (AMD EPYC).", "Our DFT code, r²SCAN single point with independent-particle optics (46 atoms, 32 k-points, 16-point k-mesh for the optics, 374 bands, k·p interpolation between the k-points): 78 s on 16 vCPUs (AMD EPYC).", "Our DFT code, r²SCAN single point with independent-particle optics (46 atoms, 32 k-points, 1 k-point for the optics, 128 empty bands): 49 s on 16 vCPUs (AMD EPYC).", "Together these used 3.7 vCPU-hours."]}}